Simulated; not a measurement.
{"formula": "LaCu2Si", "space_group": "R-3m", "property": "plasma frequency and Fermi velocity", "method": {"name": "r²SCAN", "program": "The DFT code and BoltzTraP2 26.3.1", "known_error": "In our tests on 28 metals, its plasma frequencies missed the measured ones by 13% in the median and were mostly too high, most of all in the magnets Fe and FeSn, at 1.7 and 2.6 times the measured."}, "notes": ["BoltzTraP2 interpolated the bands from 299 irreducible k-points. The sums over the Fermi surface are at 300 K, without spin–orbit coupling. The plasma frequency is Drude's, unscreened. All electrons are taken to have one mean free path λ, which isn't calculated. Correlations that make electrons heavier are left out."], "values": {"plasma_frequency_eV": 4.9, "rms_fermi_velocity_1e5_m_per_s": 5.2, "resistivity_times_mean_free_path_1e-16_ohm_m2": 11.8, "lowest_plasma_frequency_eV": 3.45, "highest_plasma_frequency_eV": 5.48, "resistivity_times_mean_free_path_along_best_axis_1e-16_ohm_m2": 9.74, "resistivity_times_mean_free_path_along_worst_axis_1e-16_ohm_m2": 20.6}, "structure": {"cell": {"a": 4.09, "c": 15.349}, "sites": [["La", "3a", 0, 0, 0], ["Cu", "6c", 0, 0, 0.1985], ["Si", "3b", 0, 0, 0.5]], "relaxed_in": "r²SCAN", "starting_structure": "a calculated one from the Alexandria database"}, "ground_state": {"method": "r²SCAN", "program": "dft", "energy_above_hull_meV_per_atom": 82, "magnetic_order": "none"}, "notes_on_the_results": {"notes": ["The plasma frequency is 5.48 eV in the ab plane and 3.45 along c, with a root mean square of 4.90. On their own k-mesh, these sums have 0.63 states per eV and atom at the Fermi level.", "The resistivity times λ is 9.74 × 10⁻¹⁶ Ω m² in the ab plane and 20.6 along c, with a harmonic mean of 11.8."]}, "run_times": {"this_property": ["r²SCAN single point with band energies, 3 runs (4 atoms, 675 k-points): from 11 s (bands at 133 k-points) to 20 s (bands at 320 k-points) on 4 vCPUs (Intel Xeon), summing to 45 s.", "BoltzTraP2, band interpolation and Boltzmann transport, 2 runs (4 atoms, 4 bands): 10 s (133 irreducible k-points) and 12 s (299 irreducible k-points) on 4 vCPUs (AMD EPYC).", "Together these used 4.5 vCPU-minutes."]}}